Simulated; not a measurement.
{"formula": "Ba3Ce2UN6", "space_group": "C2/m", "property": "magnetic ground state among collinear orders", "method": {"name": "r²SCAN", "program": "dft", "known_error": "On compounds of Ce, Yb and the actinides in our tests, it told rightly whether a magnet has a net moment or is an antiferromagnet in 29 of 41, and gave moments to 30 of 43 that have no magnetic order. Its competing phases and elements may have used any of our builds. Put on one zero, their energies agreed within 0.13 meV per atom in nine of ten, but about one magnetic run in fifty ended in another state."}, "notes": ["The moments are spins alone, and a site's is that within a sphere whose radius is about 0.4 of its atom's shortest bond.", "A label such as N1 counts that element's sites, in the structure's order.", "The values with spin–orbit coupling rest on a further run, with no atom moved and the spins started along c. All the others leave it out. A small change in an actinide's spin doesn't show that the coupling matters little.", "The polarisation is averaged over about 0.1 eV.", "r²SCAN leaves the 4f electron of trivalent Ce at the Fermi level, which can make an insulator a metal. A partly filled 4f shell has several states in r²SCAN, and a calculation can end in one that is up to 0.1 eV per atom above the lowest.", "A partly filled 5f shell has several states in r²SCAN, and a calculation can end in one that is up to 0.1 eV per atom above the lowest, with another gap and another ranking of the magnetic orders. In our tests, r²SCAN's volumes for metals with moments on uranium ran from 4% too small to 7% too large. In our tests against measurement, r²SCAN bound U₂N₃ too strongly, by 0.12 to 0.15 eV per atom, though it had UN's formation energy right.", "The moments on uranium are the spins alone, without the orbital moment, which opposes the spin and is usually as large or larger. The real moments on uranium, and their order, may be quite different, and in many such metals they vanish.", "DFT can miss strong correlation in the 5f bands of uranium, so the real states at the Fermi level may be quite different.", "r²SCAN can give a metal moments that are too large, or that the real one lacks, and can choose the wrong order."], "caution": "Some of these results are doubtful; see the notes after them.", "structure": {"cell": {"a": 6.305, "b": 10.909, "c": 6.695, "beta": 108.24}, "sites": [["Ba", "2a", 0, 0, 0], ["Ba", "4g", 0, 0.3316, 0], ["Ce", "4h", 0, 0.1666, 0.5], ["U", "2d", 0, 0.5, 0.5], ["N", "4i", 0.2478, 0, 0.6849], ["N", "8j", 0.2167, 0.3436, 0.6805]], "relaxed_in": "r²SCAN", "starting_structure": "a calculated one from the Alexandria database"}, "values": {"magnetic_order": "ferromagnetic", "kind_of_order_is_decided_in_this_method": false, "net_moment_μB_per_formula_unit": 1.28, "magnetisation_T": 0.068, "site_moments_μB": {"Ce": 0.14, "U": 0.71, "N1": -0.04, "N2": -0.04}, "spin_polarisation_at_fermi_level_percent": 40, "with_spin_orbit": {"sizes_of_spin_moments_μB": {"Ce": 0.17, "U": 0.58}, "net_spin_moment_μB_per_formula_unit": 1.28}, "without_it_on_the_same_k_points": {"sizes_of_spin_moments_μB": {"Ce": 0.16, "U": 0.71}, "net_spin_moment_μB_per_formula_unit": 1.38}, "list_of_orders": [{"order": "spins opposed in none of the U–U pairs at 6.30 Å and all at 6.70 Å", "energy_meV_per_magnetic_atom": -3.2}, {"order": "parallel spins", "energy_meV_per_magnetic_atom": 0}, {"order": "spins opposed in 2/3 of the U–U pairs at 6.30 Å and all at 6.70 Å", "energy_meV_per_magnetic_atom": 4.3}, {"order": "spins opposed in 2/3 of the U–U pairs at 6.30 Å and none at 6.70 Å", "energy_meV_per_magnetic_atom": 4.6}]}, "ground_state": {"method": "r²SCAN", "program": "dft", "energy_above_hull_meV_per_atom": 0}, "notes_on_the_results": {"notes": ["By their coarse meshes of k-points, the list's energies can be several meV off.", "The magnetic order is undecided, since the lowest states are too close to rank with confidence. One of them has opposed spins and no net moment, and the values are for another.", "This is the lowest state found from seven collinear starts. The list's distances and energies, per U, are from rougher runs with fewer k-points, on the structure relaxed from parallel spins. With the full k-points, and relaxed only where that promised a gain, the best other state lies 0.4 meV per U higher. The list leaves out the state without moments, which lies at +129."]}}